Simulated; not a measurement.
{"formula": "Ge5Te4Se", "space_group": "C2/m", "property": "surface energy and band edges", "of": {"face": "(1 1 -1)", "terminations": ["half a plane of Ge, with Te at 0.31 Å beneath it as cut", "half a plane of Ge, with Te at 0.42 Å, Ge at 0.82 Å and Se at 1.19 Å beneath it as cut"]}, "method": {"name": "r²SCAN+rVV10 on a slab, with HSE06 for the band edges that are marked so", "program": "dft", "known_error": "In our tests on ten faces, ionisation energies were on average 0.4 eV off in HSE06 and 0.8 in r²SCAN, and up to 1.1 and 1.7 too low (MgO), and seven faces' affinities 0.3 and 0.4 eV off on average, and up to 0.9 and 1.2; the surface energy is untested."}, "notes": ["The cut leaves half of one plane on each side, and a face that ends in a whole plane can have very different values.", "The cut breaks 13.6 Ge–Te (2.94 to 2.98 Å) and 3.0 Ge–Se (2.86 Å) bonds per nm², for the two new faces together.", "The slab's two sides differ, so its energy and stress are their means, and any pair of numbers is in the order of the terminations.", "The slab is bare and stoichiometric. A learned potential (PET-OMat) chose its cut and starting positions, from which r²SCAN+rVV10 relaxed it, with its middle held. A reconstruction may have been missed.", "The remaining notes are on the crystal's structure and ground state.", "With spin–orbit coupling a gap in r²SCAN+rVV10 is usually too narrow, so it needn't be nearer the real one than the gap without."], "caution": "Some of these results are doubtful; see the notes after them.", "structure": {"cell": {"a": 13.752, "b": 4.152, "c": 10.154, "beta": 119.47}, "sites": [["Ge", "2a", 0, 0, 0], ["Ge", "4i", 0.1961, 0, 0.7915], ["Ge", "4i", 0.4053, 0, 0.5943], ["Te", "4i", 0.1962, 0, 0.3038], ["Te", "4i", 0.3963, 0, 0.0964], ["Se", "2c", 0, 0, 0.5]], "relaxed_in": "r²SCAN+rVV10", "starting_structure": "a calculated one from the Alexandria database", "slab": {"atoms": 100, "thickness_A": 19.1, "surface_cell": {"a": 9.27, "b": 14.37, "gamma": 82.6}}}, "values": {"mean_surface_energy_J_per_m2": null, "ionisation_energy_eV": [4.29, 4.29], "electron_affinity_eV": [4.17, 4.17], "ionisation_energy_hse06_eV": [4.37, 4.37], "electron_affinity_hse06_eV": [3.96, 3.96], "mean_tensile_surface_stress_averaged_over_directions_N_per_m": -0.3, "outer_atoms_move_out_from_slab_middle_A": [{"Ge": -0.42}, {"Ge": -0.3}]}, "ground_state": {"method": "r²SCAN+rVV10", "program": "dft", "energy_above_hull_meV_per_atom": 61, "magnetic_order": "none"}, "notes_on_the_results": {"notes": ["Relaxed in a learned potential, the crystal would itself distort in this face's cell. That may have lowered the surface energy by up to 0.06 J/m², so it isn't given as a value. The slab's free planes may have distorted too, so its other values are less sure.", "The values leave out spin–orbit coupling, which takes the crystal's gap from 0.13 to 0.00 eV, and can move both band edges. If it inverts the bands, the real face may have states that cross the gap.", "Another cut of this face, which the learned potential puts about as low or lower, wasn't calculated to the end or failed a check.", "The remaining notes are on the crystal's structure and ground state.", "In r²SCAN+rVV10, a gap as narrow as this crystal's is often half the real one, or less."]}, "run_times": {"this_property": ["The learned potential PET-OMat, first guess at the structure, which DFT may not use (10 atoms): 6 s on 4 vCPUs (AMD EPYC).", "The learned potential PET-OMat, screening and relaxations of candidate slabs, 3 runs (at most 128 atoms): from 48 s (1 face) to 4.2 min (18 faces) on 16 vCPUs, summing to 6.0 min.", "r²SCAN+rVV10 relaxation in a fixed cell, 8 runs (cell with vacuum): from 66 s (40 atoms, 9 k-points, 5 steps) to 6.3 min (100 atoms, 6 k-points, 6 steps) on 16 vCPUs (Intel Xeon), summing to 23 min.", "r²SCAN+rVV10 single point, 17 runs: from 13 s (10 atoms, 168 k-points) to 5.5 min (100 atoms, 8 k-points, cell with vacuum) on 16 vCPUs, summing to 23 min.", "r²SCAN+rVV10 single point (10 atoms, 144 k-points): 51 s on 4 vCPUs (Intel Xeon).", "r²SCAN+rVV10 single point with band energies, 4 runs (cell with vacuum): from 2.1 min (60 atoms, 14 k-points, bands at 15 k-points) to 8.9 min (100 atoms, 8 k-points, bands at 14 k-points) on 16 vCPUs (Intel Xeon), summing to 21 min.", "r²SCAN+rVV10 single point with band energies, 2 runs (10 atoms, bands at 1 k-point): 23 s (81 k-points) and 27 s (108 k-points) on 4 vCPUs (Intel Xeon).", "HSE06 single point with band energies (10 atoms, 81 k-points, bands at 6 k-points): 62 s on 16 vCPUs (Intel Xeon).", "HSE06 single point with band energies (10 atoms, 81 k-points, bands at 5 k-points): 47 s on 16 vCPUs (AMD EPYC).", "HSE06 single point, 4 runs (4 k-points, cell with vacuum): from 2.3 min (40 atoms) to 10 min (60 atoms) on 16 vCPUs (Intel Xeon), summing to 27 min.", "Together these used 27 vCPU-hours.", "These runs were for 5 cuts of its faces together."]}}